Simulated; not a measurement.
{"formula": "Mg5AuGa2", "space_group": "Pbam", "property": "optical response and colour of a metal", "method": {"name": "r²SCAN", "program": "dft", "known_error": "In our tests on 21 metals, its reflectance near 633 nm missed the measured one by 4 percentage points in the median, but by 19 to 28 in copper, TiN and AuAl₂, and in an earlier test by 38 in VN."}, "notes": ["The spectrum is that of independent particles, without local fields or spin–orbit coupling. The free electrons' damping isn't calculated, but taken as 0.1 eV. The transitions between bands are smeared by 0.1 eV, and their lifetimes, which would smooth peaks and dips, are left out.", "A reflectance is a flat surface's at normal incidence, and the colour is that of its mirror reflection in daylight. They and ε are means over polarisations. The film is free-standing and has that mean ε, and the sunlight is AM1.5G. The sphere is far smaller than the wavelength, and a value for a range is a mean over photon energy.", "The lowest plasmon is taken as the first energy at which ε₁ rises through zero with an ε₂ under 2, or under 5 if that zero is sharp. The strongest peak of energy loss can lie far higher. Over 8 eV ε₁ often grazes zero, so the plasmon can be many eV wide, and another zero could have counted. Its energy hasn't been tested against measurement."], "values": {"unscreened_plasma_energy_of_free_electrons_eV": 5.84, "least_unscreened_plasma_energy_over_polarisations_eV": 5.39, "polarisation_of_plasmon_and_onset": "along b", "lowest_plasmon_eV": 11.97, "interband_onset_eV": null, "reflectance_percent": {"450 nm": 79, "550 nm": 80, "633 nm": 79, "650 nm": 79}, "permittivity_at_633_nm": {"ε1": -26, "ε2": 24}, "interband_ε2": {"0.5 eV": 161, "0.75 eV": 79, "1 eV": 55, "1.25 eV": 44, "1.5 eV": 37, "2 eV": 22, "3 eV": 7.9, "5 eV": 2.0}, "plasmonic_quality_−ε1/ε2_at_633_nm": 1.1, "colour_CIELAB": {"L*": 91, "a*": -1, "b*": 0, "C*": 1}, "sunlight_absorbed_by_an_opaque_piece_percent": 19, "daylight_through_a_10_nm_film_percent": 16, "width_of_hyperbolic_range_eV": 0.0, "absorption_of_a_small_sphere_in_water_um2_per_um3": {"400 to 700 nm": 8.3, "700 to 1350 nm": 2.2}, "mean_interband_ε2_from_800_to_2500_nm": 66}, "structure": {"cell": {"a": 5.956, "b": 11.452, "c": 4.517}, "sites": [["Mg", "2a", 0, 0, 0], ["Mg", "4g", 0.1233, 0.2684, 0], ["Mg", "4h", 0.1669, 0.6022, 0.5], ["Au", "2c", 0, 0.5, 0], ["Ga", "4h", 0.1337, 0.8532, 0.5]], "relaxed_in": "r²SCAN", "starting_structure": "a calculated one from the Alexandria database"}, "ground_state": {"method": "r²SCAN", "program": "dft", "energy_above_hull_meV_per_atom": 48, "magnetic_order": "none"}, "notes_on_the_results": {"notes": ["The free electrons' plasma energy is 5.84 eV (5.9 along a, 6.2 along b and 5.4 along c). The plasmon is given for light polarised along b, where the crystal conducts best. With the transitions between bands, the lowest plasmon lies at 11.97 eV, where that polarisation's ε₁ rises through zero and ε₂, with the free electrons' part, is 0.40.", "For light polarised along b, the ε₂ of the transitions between bands is already over 1 at 0.3 eV, the lowest energy that is looked at, so no onset is given. A clear window, in which it stays under 1 just above the plasmon, is looked for only where the plasmon lies under 5 eV.", "At 633 nm, depending on the polarisation, it reflects 77% along a, 82% along b and 77% along c, a contrast of 6 points by the unrounded values.", "The absorption of a small sphere of it in water has no strong, clear peak between 0.5 and 5 eV, but rises to 206 μm² per μm³ by 5 eV. The sphere's plasmon needs ε₁ near −3.5 and a small ε₂."]}, "run_times": {"this_property": ["r²SCAN single point with independent-particle optics (16 atoms, 210 k-points, 105-point k-mesh for the optics, 187 bands, k·p interpolation between the k-points): 48 s on 16 vCPUs (AMD EPYC)."]}}